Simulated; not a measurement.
{"material": "amorphous SiO₂/largely crystalline HfO₂ with an oxide layer of 75% Pb and 25% Ce", "family": "dipole layers between amorphous silica and largely crystalline hafnia", "design": {"dopant": "Pb", "codopant": "Ce", "share": 25}, "added_cations_1e14_per_cm2": {"Ce": 1.81, "Pb": 5.44}, "method": "Learned potentials made this structure. NEP89 quenched the two films, and PET-MAD relaxed them, and then, with every mass set to 25 u, melted the middle of the stack at 5000 K, held it at 3200 K for 4.5 ps, cooled it to 1400 K in 9 ps and then to 100 K, and relaxed it. r²SCAN at 500 eV (PAW, Γ point, dipole correction) then relaxed it for up to 12 steps, towards 0.12 eV/Å. Atoms tagged 0 stayed where the potentials put them, and those tagged 2 moved as one body. The undoped stacks' and crystalline oxides' values were calculated beforehand in the DFT code, with the same PAW files. A threshold shift is the vacuum step of a blank, which is the same stack with a layer of HfO₂, less this stack's.", "check_against_measurements": "This method missed its check: for six elements, differences between mean shifts were 0.32 V off, where 0.25 was allowed and predicting no change gives 0.44. That supports a large change's direction, and not its size. The other quantities are unchecked. No measured shift was compared for Ce. No measured shift was compared for Pb.", "limits": "There is no silicon channel, gate metal or fixed charge, and the layer was put at the interface by hand. The potentials have no explicit long-range electrostatics. PET-MAD's energies favour large dipoles more than r²SCAN's do, so it probably exaggerates differences between layers. The slab's free faces can set its gap. The melt's height is fixed by an assumed volume for each oxide, which the added thickness mostly repeats.", "note": "This is one small glass. Its step scatters from glass to glass by 0.6 to 1.2 V, depending on the layer, so only the mean of many is a prediction. A state's shares are as the DFT code divides it among the atoms, and another division would give other shares.", "zero_of_the_shifts": "The blank only adds HfO₂ to HfO₂, which should shift nothing, yet its vacuum step lies 0.26 ± 0.05 V from that of the stack with no layer, for an unknown cause. So the zero of these shifts is unsure by about that much, and those from the blank were mostly more negative than the measured ones.", "threshold_shift_of_all_cells_V": {"mean": -0.707, "standard_error": 0.065, "cells": 122, "mean_from_the_stack_with_no_layer": -0.448}, "r2SCAN": {"vacuum_step_hafnia_less_silica_eV": -0.842, "slab_gap_eV": 1.607, "highest_filled_state_shares": {"O": 0.79, "Si": 0.0, "Hf": 0.05, "Ce": 0.0, "Pb": 0.16}, "lowest_empty_state_shares": {"O": 0.04, "Si": 0.0, "Hf": 0.0, "Ce": 0.96, "Pb": 0.0}, "threshold_shift_V": -0.718, "largest_force_left_eV_per_angstrom": 0.282, "dopants": {"Ce": {"effective_coordination_number": 4.32, "oxygen_bond_angstrom": 2.176, "share_of_its_oxygens_on_Si": 0.22, "share_of_its_oxygens_on_Hf": 0.67}, "Pb": {"effective_coordination_number": 3.36, "oxygen_bond_angstrom": 2.356, "share_of_its_oxygens_on_Si": 0.21, "share_of_its_oxygens_on_Hf": 0.74}}, "Si_O_Si_bridges": 45, "oxygens_on_one_Si": 6, "O_O_bonds": 0}, "structure_from_the_learned_potentials": {"cell_angstrom": [10.5, 10.5, 30.0], "elements": "O O Si O O O O Si Si O O Si O O O Si O O Si Si Si O O Si O O O Si O O Si Si O O O O O Si Si O O O Si Si O O Si O O Si O O O O O O O O O Si O Si Si O O O O Si Si O O Si O Hf O Hf O Hf Hf O O Hf Hf O O O O Hf O O O O O O O Hf O Hf O Hf O Hf O O Hf O O Hf O O O Hf O Hf O O O O O Hf O O O Hf O O O O Hf Hf O Hf Hf Hf O O O Hf O O O O O Hf O Ce Pb O Pb O Ce O O O O O Pb Pb Pb O Pb O", "tags": "011101000101001110010010000011001100010010101110111010100001101011110111112211121121222211222112111112122111222222221111121112121221121222211222111111111111111111", "positions_angstrom": [[2.293, 9.936, 7.393], [6.81, 0.344, 10.895], [3.942, 7.204, 10.918], [1.192, 5.096, 13.766], [10.026, 10.475, 7.598], [9.642, 6.068, 12.2], [7.614, 9.796, 6.289], [3.198, 8.731, 6.798], [0.568, 2.601, 8.866], [4.283, 10.038, 12.833], [9.346, 1.275, 5.501], [3.442, 10.053, 11.488], [1.461, 1.271, 8.874], [9.196, 4.045, 5.633], [5.455, 2.221, 11.895], [6.644, 6.652, 9.902], [4.418, 6.678, 12.395], [6.15, 9.936, 8.445], [1.002, 10.329, 8.292], [6.825, 1.405, 12.138], [3.392, 6.002, 7.675], [3.493, 7.612, 7.951], [5.476, 4.446, 13.218], [0.441, 7.893, 5.998], [5.853, 1.203, 6.483], [0.282, 7.858, 7.64], [1.754, 5.787, 7.741], [6.083, 5.442, 6.94], [8.145, 7.279, 10.23], [4.247, 0.265, 10.224], [0.398, 6.431, 8.45], [9.341, 2.633, 6.422], [6.465, 5.55, 11.108], [3.573, 3.775, 11.281], [2.081, 8.043, 5.726], [0.166, 2.857, 7.324], [4.703, 9.292, 6.317], [2.934, 4.503, 9.99], [6.062, 10.117, 6.828], [10.09, 9.16, 5.417], [3.686, 2.727, 13.839], [6.029, 2.026, 8.944], [10.282, 4.81, 13.028], [9.2, 10.286, 6.193], [0.711, 9.524, 9.659], [1.56, 3.755, 9.542], [0.449, 9.962, 11.192], [9.614, 5.577, 7.854], [10.0, 0.732, 11.564], [4.466, 3.296, 12.556], [9.734, 2.57, 9.772], [6.267, 6.156, 8.383], [2.864, 6.086, 10.431], [4.55, 5.86, 6.474], [1.879, 0.004, 11.793], [10.116, 6.56, 5.486], [7.469, 5.895, 6.167], [5.995, 3.833, 6.944], [8.076, 2.392, 7.402], [5.764, 0.524, 9.637], [3.081, 8.528, 11.024], [9.087, 5.544, 6.278], [9.6, 2.295, 11.361], [3.85, 4.76, 8.644], [10.132, 8.611, 11.703], [9.148, 4.381, 14.09], [5.341, 7.606, 10.175], [9.598, 7.197, 11.047], [6.465, 2.39, 7.426], [8.09, 2.447, 11.941], [0.228, 6.658, 10.0], [5.869, 5.912, 12.6], [6.253, 9.8, 20.829], [8.075, 3.437, 20.528], [4.592, 0.405, 22.574], [8.084, 1.667, 24.152], [4.907, 1.684, 19.123], [1.337, 8.016, 20.448], [5.893, 8.259, 18.28], [6.33, 2.818, 24.581], [6.036, 2.537, 16.4], [2.402, 9.948, 17.438], [9.831, 4.252, 23.05], [1.471, 8.516, 18.56], [4.592, 5.654, 22.568], [9.838, 0.376, 24.527], [1.081, 0.41, 22.569], [4.586, 6.914, 24.15], [5.858, 6.605, 17.175], [6.905, 4.913, 15.575], [9.84, 8.067, 24.579], [8.088, 8.383, 22.766], [4.589, 8.381, 22.761], [9.958, 3.965, 21.0], [9.826, 1.497, 20.061], [4.585, 1.667, 24.152], [5.548, 6.987, 19.794], [4.434, 5.458, 20.316], [1.036, 3.086, 18.684], [6.652, 2.116, 18.221], [0.559, 0.394, 17.42], [1.082, 1.667, 24.151], [2.755, 9.092, 15.776], [1.081, 3.134, 22.76], [1.084, 6.918, 24.146], [9.196, 2.345, 16.19], [2.79, 3.861, 16.664], [7.099, 6.953, 15.525], [6.341, 0.376, 24.524], [4.584, 3.128, 22.758], [2.834, 5.625, 24.512], [9.837, 9.504, 23.053], [8.08, 5.66, 22.569], [2.833, 4.248, 23.047], [8.082, 3.133, 22.762], [1.076, 5.658, 22.566], [4.481, 4.316, 18.629], [2.73, 3.906, 20.884], [3.179, 1.255, 17.061], [1.096, 2.548, 20.687], [2.856, 9.378, 20.979], [2.835, 8.065, 24.578], [2.724, 6.571, 20.021], [4.362, 0.12, 20.35], [8.085, 3.493, 18.554], [6.335, 5.625, 24.526], [6.558, 8.867, 16.274], [6.335, 8.066, 24.583], [9.968, 1.875, 17.97], [6.34, 9.5, 23.055], [8.092, 0.409, 22.571], [3.153, 2.682, 18.394], [8.211, 10.448, 20.216], [6.333, 4.252, 23.052], [10.48, 6.652, 19.804], [9.832, 2.818, 24.579], [2.835, 0.375, 24.52], [8.086, 6.914, 24.154], [2.834, 2.816, 24.578], [2.551, 1.313, 19.954], [6.358, 4.416, 20.927], [1.087, 8.384, 22.756], [9.831, 5.626, 24.522], [2.838, 9.5, 23.053], [7.166, 1.731, 20.368], [7.748, 3.06, 14.867], [8.359, 7.011, 20.382], [6.922, 1.04, 13.713], [1.684, 3.026, 14.829], [8.108, 0.733, 18.205], [4.763, 4.752, 16.269], [3.882, 6.207, 15.232], [7.775, 8.803, 18.878], [8.916, 7.283, 16.013], [9.774, 9.226, 20.91], [10.492, 3.428, 12.112], [8.816, 9.449, 16.474], [2.475, 7.427, 14.115], [1.266, 6.094, 18.112], [4.304, 9.526, 18.57], [4.808, 0.273, 14.838], [6.779, 6.828, 13.529]]}, "structure_after_r2SCAN": {"cell_angstrom": [10.5, 10.5, 30.0], "elements": "O O Si O O O O Si Si O O Si O O O Si O O Si Si Si O O Si O O O Si O O Si Si O O O O O Si Si O O O Si Si O O Si O O Si O O O O O O O O O Si O Si Si O O O O Si Si O O Si O Hf O Hf O Hf Hf O O Hf Hf O O O O Hf O O O O O O O Hf O Hf O Hf O Hf O O Hf O O Hf O O O Hf O Hf O O O O O Hf O O O Hf O O O O Hf Hf O Hf Hf Hf O O O Hf O O O O O Hf O Ce Pb O Pb O Ce O O O O O Pb Pb Pb O Pb O", "tags": "011101000101001110010010000011001100010010101110111010100001101011110111112211121121222211222112111112122111222222221111121112121221121222211222111111111111111111", "positions_angstrom": [[2.293, 9.936, 7.393], [6.725, 0.223, 10.834], [3.969, 7.185, 10.922], [0.856, 4.901, 13.934], [10.026, 10.475, 7.598], [9.584, 6.03, 12.19], [7.614, 9.796, 6.289], [3.198, 8.731, 6.798], [0.568, 2.601, 8.866], [4.327, 10.044, 12.724], [9.346, 1.275, 5.501], [3.428, 10.027, 11.429], [1.461, 1.271, 8.874], [9.196, 4.045, 5.633], [5.396, 2.078, 12.006], [6.655, 6.641, 9.896], [4.475, 6.653, 12.379], [6.15, 9.936, 8.445], [1.002, 10.329, 8.292], [6.73, 1.182, 12.133], [3.392, 6.002, 7.675], [3.493, 7.612, 7.951], [5.459, 4.35, 13.138], [0.441, 7.893, 5.998], [5.853, 1.203, 6.483], [0.282, 7.858, 7.64], [1.754, 5.787, 7.741], [6.083, 5.442, 6.94], [8.151, 7.277, 10.209], [4.176, 0.28, 10.144], [0.398, 6.431, 8.45], [9.341, 2.633, 6.422], [6.498, 5.517, 11.079], [3.576, 3.672, 11.216], [2.081, 8.043, 5.726], [0.166, 2.857, 7.324], [4.703, 9.292, 6.317], [2.931, 4.478, 9.981], [6.062, 10.117, 6.828], [10.09, 9.16, 5.417], [3.554, 2.821, 13.828], [6.029, 2.026, 8.944], [10.012, 4.716, 13.068], [9.2, 10.286, 6.193], [0.71, 9.505, 9.646], [1.531, 3.77, 9.54], [0.444, 9.914, 11.184], [9.614, 5.577, 7.854], [9.975, 0.665, 11.555], [4.406, 3.22, 12.541], [9.717, 2.517, 9.766], [6.267, 6.156, 8.383], [2.887, 6.047, 10.466], [4.55, 5.86, 6.474], [1.87, -0.04, 11.778], [10.116, 6.56, 5.486], [7.469, 5.895, 6.167], [5.995, 3.833, 6.944], [8.076, 2.392, 7.402], [5.705, 0.517, 9.597], [3.089, 8.499, 10.963], [9.087, 5.544, 6.278], [9.499, 2.202, 11.34], [3.85, 4.76, 8.644], [10.133, 8.564, 11.7], [8.755, 4.384, 14.004], [5.357, 7.594, 10.166], [9.587, 7.156, 11.038], [6.465, 2.39, 7.426], [7.982, 2.252, 11.935], [0.233, 6.628, 10.005], [5.871, 5.814, 12.568], [5.799, 9.12, 20.403], [7.707, 2.736, 20.196], [4.195, -0.324, 22.218], [7.687, 0.938, 23.797], [4.467, 1.066, 18.77], [1.041, 7.166, 20.111], [5.53, 7.745, 18.156], [5.933, 2.089, 24.226], [5.783, 1.954, 16.037], [1.91, 9.415, 17.16], [9.433, 3.524, 22.694], [1.169, 7.875, 18.263], [4.195, 4.926, 22.212], [9.44, -0.352, 24.171], [0.684, -0.318, 22.213], [4.189, 6.186, 23.794], [5.493, 6.176, 16.944], [6.665, 4.473, 15.611], [9.443, 7.339, 24.224], [7.691, 7.654, 22.41], [4.192, 7.653, 22.405], [9.578, 3.252, 20.656], [9.387, 0.814, 19.729], [4.188, 0.938, 23.797], [5.243, 6.339, 19.543], [4.137, 4.792, 20.011], [0.614, 2.381, 18.378], [6.222, 1.492, 17.908], [-0.017, -0.311, 17.114], [0.685, 0.939, 23.796], [2.024, 8.466, 15.537], [0.684, 2.406, 22.404], [0.686, 6.189, 23.79], [9.148, 1.973, 15.819], [2.392, 3.417, 16.475], [6.988, 6.491, 15.571], [5.944, -0.352, 24.168], [4.187, 2.4, 22.402], [2.437, 4.896, 24.156], [9.44, 8.776, 22.697], [7.683, 4.932, 22.213], [2.436, 3.519, 22.692], [7.685, 2.405, 22.406], [0.679, 4.929, 22.21], [4.222, 3.682, 18.278], [2.377, 3.093, 20.48], [2.676, 0.751, 16.713], [0.696, 1.795, 20.355], [2.46, 8.69, 20.637], [2.437, 7.336, 24.222], [2.49, 5.894, 19.937], [3.904, -0.522, 20.006], [7.762, 2.796, 18.199], [5.938, 4.896, 24.17], [6.351, 8.399, 16.086], [5.937, 7.338, 24.227], [9.545, 1.319, 17.664], [5.943, 8.772, 22.7], [7.695, -0.319, 22.215], [2.742, 2.155, 18.119], [7.839, 9.758, 19.871], [5.936, 3.523, 22.696], [10.134, 5.983, 19.284], [9.435, 2.09, 24.224], [2.437, -0.353, 24.164], [7.689, 6.186, 23.798], [2.436, 2.088, 24.222], [2.096, 0.558, 19.522], [5.983, 3.694, 20.583], [0.69, 7.656, 22.4], [9.434, 4.898, 24.166], [2.44, 8.772, 22.697], [6.759, 1.05, 19.978], [7.556, 2.779, 14.742], [8.056, 6.338, 20.01], [6.888, 0.661, 13.647], [1.454, 2.583, 14.636], [7.682, 0.106, 17.723], [4.352, 4.338, 16.004], [3.473, 5.817, 15.054], [7.442, 8.152, 18.645], [8.821, 6.939, 16.163], [9.339, 8.533, 20.599], [10.292, 3.364, 12.146], [8.58, 9.225, 15.812], [2.116, 6.995, 13.847], [0.309, 6.013, 17.127], [3.879, 8.946, 18.208], [4.904, -0.244, 14.829], [6.778, 6.625, 13.59]]}, "run_times": ["melt and quench of 2 cells with the learned potential PET-MAD, 64 runs (162 atoms): 2,190 to 7,304 s each on 4 vCPUs (AMD EPYC, Intel Xeon).", "r²SCAN relaxation, 128 runs (162 atoms): 320 to 14,587 s each on 16 vCPUs (AMD EPYC, Intel Xeon).", "HSE06 single point, 3 runs (162 atoms): 591 to 923 s each on 16 vCPUs (AMD EPYC)."]}